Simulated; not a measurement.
{"formula": "NH4Zn(NH3)PO4", "space_group": "P2_1/c", "property": "refractive index and optical absorption", "method": {"name": "r²SCAN+rVV10 by independent particles, moved to HSE06's gap, without excitons, local fields, phonons or spin–orbit coupling", "program": "dft", "known_error": "In our tests on 54 crystals with direct gaps over 1.2 eV, it missed the refractive index measured below the gap by 3% on average, while Abbe numbers were about a quarter too high, and absorption near the edge was often only half the measured."}, "notes": ["Local fields would lower the index and the absorption most for light polarised perpendicular to its chains.", "The onsets share the error of HSE06's gap. In our tests on 19 crystals other than halides to which it gave over 6 eV, HSE06 missed the measured gap, mostly an edge of absorption, by 0.65 eV on average, and was usually too narrow.", "The remaining notes are on the crystal's structure and ground state.", "The gap in r²SCAN+rVV10 is typically 20 to 30% too narrow, by our tests."], "structure": {"cell": {"a": 5.129, "b": 6.155, "c": 16.262, "beta": 90.86}, "sites": [["Zn", "4e", 0.1922, 0.2243, 0.445], ["P", "4e", 0.3126, 0.0271, 0.6154], ["O", "4e", 0.1729, 0.6842, 0.0884], ["O", "4e", 0.2159, 0.2242, 0.5638], ["O", "4e", 0.2597, 0.0796, 0.7065], ["O", "4e", 0.3921, 0.0008, 0.3941], ["N", "4e", 0.2242, 0.531, 0.7227], ["N", "4e", 0.2709, 0.5207, 0.3995], ["H", "4e", 0.059, 0.5587, 0.7577], ["H", "4e", 0.1289, 0.6324, 0.4125], ["H", "4e", 0.2121, 0.6212, 0.6689], ["H", "4e", 0.2347, 0.1352, 0.2108], ["H", "4e", 0.2819, 0.5134, 0.3369], ["H", "4e", 0.3903, 0.572, 0.7556], ["H", "4e", 0.4423, 0.5876, 0.42]], "relaxed_in": "r²SCAN+rVV10", "starting_structure": "a measured one from the Crystallography Open Database"}, "values": {"refractive_index_at_long_wavelengths": 1.58, "electronic_permittivity": 2.51, "refractive_index_at_589_nm": 1.59, "refractive_index_at_589_nm_by_polarisation": {"nearly perpendicular to the ab plane": 1.59, "along b": 1.59, "at 4° from a": 1.6}, "birefringence_at_long_wavelengths": 0.01, "birefringence_at_589_nm": 0.01, "abbe_number": 74, "onset_of_direct_absorption_at_1_per_μm_eV": 6.79, "onset_above_band_gap_eV": 0.61, "onset_of_direct_absorption_at_10_per_μm_eV": 7.71, "direct_absorption_at_589_nm_per_μm": 0, "efficiency_of_an_ideal_solar_cell_0.5_μm_thick_by_direct_absorption_percent": 0.0}, "ground_state": {"method": "r²SCAN+rVV10", "program": "dft", "energy_above_hull_meV_per_atom": 0, "magnetic_order": "none"}, "notes_on_the_results": {"notes": ["Every transition is moved up by 1.36 eV, which makes the least direct gap 6.19 eV, as in HSE06. That is also its band gap, to within 0.02 eV.", "The transition across r²SCAN+rVV10's least direct gap, at Γ, is forbidden or nearly so: its Kane energy 2|p|²/m is under 0.01 eV. The first transition at that point whose mean Kane energy is 1 eV or more lies 1.02 eV higher.", "Direct absorption that is under 1 per μm, but can still matter in a thick piece, begins at the least direct gap of 6.19 eV.", "Some polarisation reaches 1 per μm at 6.45 eV, and at 7.06 eV all of them do, a spread of 0.61 eV. The first polarisation lies along b and the last at 35° from a, 90° apart."]}, "run_times": {"this_property": ["HSE06 single point with band energies (60 atoms, 12 k-points, bands at 6 k-points): 28 s on 16 vCPUs (AMD EPYC).", "r²SCAN+rVV10 single point with independent-particle optics (60 atoms, 40 k-points, 20-point k-mesh for the optics, 249 bands, k·p interpolation between the k-points): 43 s on 16 vCPUs (AMD EPYC).", "r²SCAN+rVV10 single point with independent-particle optics (60 atoms, 40 k-points, 1 k-point for the optics, 93 empty bands): 33 s on 16 vCPUs (AMD EPYC).", "Together these used 28 vCPU-minutes."]}}